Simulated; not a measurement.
{"formula": "YBO2Se", "space_group": "Cmc2_1", "property": "shifts of the vibrations at Γ with pressure", "method": {"name": "harmonic modes at Γ, from force constants by perturbation theory in r²SCAN, in cells with 2% less and more volume, with the shape and atoms relaxed", "program": "The DFT code, with our own scripts for the modes and their slopes", "known_error": "In our tests on 14 insulators without moments, half of 62 measured slopes, all under 10 cm⁻¹ per GPa, were met within 0.4, and nine in ten within 1.1."}, "notes": ["A Grüneisen parameter is −d ln ν/d ln V, and a slope is that times the frequency over the bulk modulus, both at zero pressure and 0 K.", "In our tests, two codes' Grüneisen parameters differed by up to 0.15 for lines above 170 cm⁻¹, and mostly by up to 0.4 for those from 90 to 150, and none under 90 was compared. For a line near 90 cm⁻¹ that pressure softens fast, they were −5.9 and −4.4.", "Polar modes are taken at their transverse frequencies.", "The remaining notes are on the crystal's structure and ground state.", "The gap in r²SCAN is typically 20 to 30% too narrow, by our tests."], "caution": "Some of these results are doubtful; see the notes after them.", "values": {"highest_mode_slope_cm-1_per_GPa": 7.2, "highest_mode_gruneisen_parameter": 0.26, "least_gruneisen_parameter_of_modes_from_50_cm-1": -1.8, "modes": [{"frequency_cm-1": 80, "symmetry": "B1", "allowed_in": "Raman and infrared", "gruneisen_parameter": -0.9, "slope_cm-1_per_GPa": -1.3, "kinetic_energy_and_motion": "O 66%, B 21%"}, {"frequency_cm-1": 92, "symmetry": "A2", "allowed_in": "Raman", "gruneisen_parameter": 0.7, "slope_cm-1_per_GPa": 1.2, "kinetic_energy_and_motion": "Y 56%, Se 27%, O 16%"}, {"frequency_cm-1": 96, "symmetry": "B2", "allowed_in": "Raman and infrared", "gruneisen_parameter": 0.1, "slope_cm-1_per_GPa": 0.1, "kinetic_energy_and_motion": "Se 92%"}, {"frequency_cm-1": 103, "symmetry": "A1", "allowed_in": "Raman and infrared", "gruneisen_parameter": 0.5, "slope_cm-1_per_GPa": 1.1, "kinetic_energy_and_motion": "Se 63%, Y 26%"}, {"frequency_cm-1": 120, "symmetry": "A1", "allowed_in": "Raman and infrared", "gruneisen_parameter": 0.5, "slope_cm-1_per_GPa": 1.0, "kinetic_energy_and_motion": "Se 92%"}, {"frequency_cm-1": 130, "symmetry": "B2", "allowed_in": "Raman and infrared", "gruneisen_parameter": 1.8, "slope_cm-1_per_GPa": 4.3, "kinetic_energy_and_motion": "Y 89%"}, {"frequency_cm-1": 141, "symmetry": "A2", "allowed_in": "Raman", "gruneisen_parameter": -1.8, "slope_cm-1_per_GPa": -4.8, "kinetic_energy_and_motion": "O 98%"}, {"frequency_cm-1": 163, "symmetry": "B2", "allowed_in": "Raman and infrared", "gruneisen_parameter": 0.4, "slope_cm-1_per_GPa": 1.2, "kinetic_energy_and_motion": "Se 62%, Y 30%"}, {"frequency_cm-1": 174, "symmetry": "B1", "allowed_in": "Raman and infrared", "gruneisen_parameter": -0.63, "slope_cm-1_per_GPa": -2.0, "kinetic_energy_and_motion": "O 89%"}, {"frequency_cm-1": 175, "symmetry": "A2", "allowed_in": "Raman", "gruneisen_parameter": -0.49, "slope_cm-1_per_GPa": -1.6, "kinetic_energy_and_motion": "O 68%, Y 24%"}, {"frequency_cm-1": 188, "symmetry": "A1", "allowed_in": "Raman and infrared", "gruneisen_parameter": 1.08, "slope_cm-1_per_GPa": 3.8, "kinetic_energy_and_motion": "Y 90%"}, {"frequency_cm-1": 189, "symmetry": "B1", "allowed_in": "Raman and infrared", "gruneisen_parameter": 2.76, "slope_cm-1_per_GPa": 9.8, "kinetic_energy_and_motion": "Se 56%, Y 44%"}, {"frequency_cm-1": 202, "symmetry": "A2", "allowed_in": "Raman", "gruneisen_parameter": 2.06, "slope_cm-1_per_GPa": 7.9, "kinetic_energy_and_motion": "Se 73%, Y 18%"}, {"frequency_cm-1": 212, "symmetry": "A1", "allowed_in": "Raman and infrared", "gruneisen_parameter": 1.69, "slope_cm-1_per_GPa": 6.8, "kinetic_energy_and_motion": "O 47%, Y 33%, B 20%"}, {"frequency_cm-1": 245, "symmetry": "B2", "allowed_in": "Raman and infrared", "gruneisen_parameter": 1.86, "slope_cm-1_per_GPa": 8.6, "kinetic_energy_and_motion": "O 57%, Y 28%"}, {"frequency_cm-1": 369, "symmetry": "A1", "allowed_in": "Raman and infrared", "gruneisen_parameter": 0.84, "slope_cm-1_per_GPa": 5.9, "kinetic_energy_and_motion": "O 91%"}, {"frequency_cm-1": 445, "symmetry": "B2", "allowed_in": "Raman and infrared", "gruneisen_parameter": 0.98, "slope_cm-1_per_GPa": 8.3, "kinetic_energy_and_motion": "O 94%"}, {"frequency_cm-1": 637, "symmetry": "A2", "allowed_in": "Raman", "gruneisen_parameter": -0.31, "slope_cm-1_per_GPa": -3.7, "kinetic_energy_and_motion": "B 90%"}, {"frequency_cm-1": 691, "symmetry": "A1", "allowed_in": "Raman and infrared", "gruneisen_parameter": 0.35, "slope_cm-1_per_GPa": 4.5, "kinetic_energy_and_motion": "O 71%, B 28%"}, {"frequency_cm-1": 697, "symmetry": "B1", "allowed_in": "Raman and infrared", "gruneisen_parameter": -0.18, "slope_cm-1_per_GPa": -2.4, "kinetic_energy_and_motion": "B 71%, O 29%"}, {"frequency_cm-1": 734, "symmetry": "B2", "allowed_in": "Raman and infrared", "gruneisen_parameter": 0.21, "slope_cm-1_per_GPa": 3.0, "kinetic_energy_and_motion": "O 87%"}, {"frequency_cm-1": 761, "symmetry": "A1", "allowed_in": "Raman and infrared", "gruneisen_parameter": 0.43, "slope_cm-1_per_GPa": 6.2, "kinetic_energy_and_motion": "O 88%"}, {"frequency_cm-1": 1118, "symmetry": "B2", "allowed_in": "Raman and infrared", "gruneisen_parameter": 0.26, "slope_cm-1_per_GPa": 5.4, "kinetic_energy_and_motion": "O 100%; stretches B–O"}, {"frequency_cm-1": 1228, "symmetry": "A1", "allowed_in": "Raman and infrared", "gruneisen_parameter": 0.43, "slope_cm-1_per_GPa": 10.0, "kinetic_energy_and_motion": "B 53%, O 47%; stretches B–O"}, {"frequency_cm-1": 1250, "symmetry": "B2", "allowed_in": "Raman and infrared", "gruneisen_parameter": 0.36, "slope_cm-1_per_GPa": 8.4, "kinetic_energy_and_motion": "B 87%; stretches B–O"}, {"frequency_cm-1": 1465, "symmetry": "B2", "allowed_in": "Raman and infrared", "gruneisen_parameter": 0.31, "slope_cm-1_per_GPa": 8.4, "kinetic_energy_and_motion": "B 72%, O 28%; stretches B–O"}, {"frequency_cm-1": 1497, "symmetry": "A1", "allowed_in": "Raman and infrared", "gruneisen_parameter": 0.26, "slope_cm-1_per_GPa": 7.2, "kinetic_energy_and_motion": "B 70%, O 29%; stretches B–O"}], "bulk_modulus_GPa": 53, "percent_change_of_axes_for_1_percent_of_volume": {"a": 0.28, "b": 0.56, "c": 0.15}}, "structure": {"cell": {"a": 5.635, "b": 16.49, "c": 4.18}, "sites": [["Y", "4a", 0, 0.1805, 0], ["B", "4a", 0, 0.0403, 0.4118], ["O", "4a", 0, 0.0315, 0.0808], ["O", "4a", 0, 0.116, 0.5155], ["Se", "4a", 0, 0.31, 0.5076]], "relaxed_in": "r²SCAN", "starting_structure": "a calculated one from the Open Quantum Materials Database"}, "ground_state": {"method": "r²SCAN", "program": "dft", "energy_above_hull_meV_per_atom": 0, "magnetic_order": "none"}, "notes_on_the_results": {"notes": ["In its harmonic spectrum, by frozen waves, a mode at Γ or on the zone's boundary is too soft, beside the calculation's noise, to be sure of its frequency or that it's real."]}, "run_times": {"this_property": ["r²SCAN relaxation in a fixed cell, 6 runs (10 atoms, 224 k-points): from 11 s (2 steps) to 22 s (6 steps) on 16 vCPUs (AMD EPYC), summing to 98 s.", "r²SCAN DFPT Γ-point phonons with their ground state, 3 runs (10 atoms, 48 k-points): 20 to 22 s each on 16 vCPUs (AMD EPYC), summing to 64 s.", "Together these used 43 vCPU-minutes."]}}